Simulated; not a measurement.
{"material": "amorphous Al₂Zr₂O₇ on 4H-SiC", "family": "amorphous insulators on GaN and silicon carbide", "design": {"channel": "4H-SiC", "host": "Al", "guest": "Zr", "share": 0.5, "nitrogen": 0}, "what": "one periodic stack of amorphous Al₂Zr₂O₇ and 4H-SiC(0001), with two interfaces", "formula": "Al18Zr18C120H24O75Si120", "method": "Quenched from the melt with the learned potential PET-MAD, and partly relaxed in r²SCAN with the channel's inner planes held. The barriers use this stack's line-up, HSE06 edges for the channel, and dielectric-dependent PBE0 edges for the vibrating glass. The channel is two mirrored halves, whose backs are capped with hydrogen and face each other across a gap.", "check_against_measurements": {"summary": "Barriers for holes were compared with 18 photoemission values from three groups, mostly of simple oxides on GaN. A change of insulator within one group's values was 0.63 eV off, against 1.03 eV for predicting no change, but among the metal oxides alone it was hardly better than predicting no change. Barriers for electrons failed the same check (1.6 eV off, no better than no change), and oxynitrides, the interface's own dipole and the other properties are unchecked.", "properties": {"barrier for holes": {"bar": "missed, with an error in a change of 0.63 eV, where 0.5 was allowed and predicting no change gives 1.03", "least_change_taken_as_resolved": "0.65 eV"}}, "failed": {"barrier for electrons": "an error in a change of 1.63 eV, against a bar of 0.50 and 1.60 for predicting no change"}}, "known_limit": "Against 12 measured cases on GaN and SiC, ten of this method's conduction edges were within about 0.8 eV, as often high as low. MgO's was about 3 eV too low, and that of an oxide of Al and Ti 1.5 eV too high. So a change in the barrier for electrons between insulators was no better than predicting none.", "caveats": ["By our own rule, a cell is partly crystallised if its cations' strongest Bragg peak is over half a perfect crystal's. Glassy ones have 0.15 to 0.4 of it, and some lie between.", "The hybrid's gaps of these glasses can miss those of real films by about 2 eV either way. Silica's is 9.9 eV against a measured 8.9 (Afanas'ev and Stesmans, 2000), and MgO's barriers on GaN are 2.3 eV for holes and 0.1 for electrons, against a measured 1.2 and 2.8 (Supardan and colleagues, 2019)."], "against_photoemission": "This very pair wasn't compared. In the check's Al₂O₃ on 4H-SiC, the insulator's conduction edge over the channel's valence edge is 0.82 eV below one group's measured value, and the barrier for holes is 0.71 eV above one group's measured value. In the check's Al₂Hf₂O₇ on 4H-SiC, the insulator's conduction edge over the channel's valence edge is 0.24 eV below one group's measured value, and the barrier for holes is 1.01 eV above one group's measured value. This design may miss by another amount.", "quench_ps": 13.8, "partly_crystallised": false, "strongest_bragg_peak_of_the_cations": 0.332, "barriers_ev": {"electrons": 1.122, "holes": 2.072}, "r2scan_gap_at_one_k_point_ev": 3.001, "largest_force_left_ev_angstrom": 0.047, "structure_from_learned_potential": {"lattice_angstrom": [[9.228, 5.328, 0.0], [-9.228, 5.328, 0.0], [0.0, 0.0, 43.455]], "sites_fractional": [["Si", 0.0034, 0.5015, 0.631], ["Si", 0.1614, 0.8294, 0.6321], ["Si", 0.9974, 0.9991, 0.6307], ["Si", 0.1679, 0.3342, 0.6303], ["Si", 0.3402, 0.6735, 0.6329], ["Si", 0.3356, 0.164, 0.6297], ["Si", 0.501, 0.4973, 0.6305], ["Si", 0.6683, 0.8366, 0.6311], ["Si", 0.4981, 0.9985, 0.6294], ["Si", 0.6702, 0.3322, 0.6304], ["Si", 0.831, 0.6634, 0.6313], ["Si", 0.8311, 0.1657, 0.6284], ["C", 0.1695, 0.6675, 0.6172], ["C", 0.3295, 0.9956, 0.6163], ["C", 0.1682, 0.1666, 0.6169], ["C", 0.3351, 0.5021, 0.6174], ["C", 0.5023, 0.8352, 0.6157], ["C", 0.5022, 0.3313, 0.6159], ["C", 0.6667, 0.6669, 0.617], ["C", 0.8337, 0.0004, 0.6152], ["C", 0.6645, 0.1659, 0.6154], ["C", 0.8356, 0.4997, 0.6164], ["C", 0.997, 0.8312, 0.6169], ["C", 0.0013, 0.3341, 0.6162], ["Si", 0.1674, 0.667, 0.5734], ["Si", 0.3322, 0.9987, 0.5727], ["Si", 0.1669, 0.1667, 0.5729], ["Si", 0.3337, 0.5009, 0.5733], ["Si", 0.5002, 0.8333, 0.5727], ["Si", 0.5005, 0.3329, 0.5726], ["Si", 0.6668, 0.6669, 0.5731], ["Si", 0.8331, 0.9996, 0.5724], ["Si", 0.6659, 0.1665, 0.5722], ["Si", 0.8338, 0.5001, 0.5728], ["Si", 0.9992, 0.8326, 0.5731], ["Si", 0.0006, 0.3339, 0.5726], ["C", 0.1667, 0.5, 0.5583], ["C", 0.3333, 0.8333, 0.5583], ["C", 0.1667, 1.0, 0.5583], ["C", 0.3333, 0.3333, 0.5583], ["C", 0.5, 0.6667, 0.5583], ["C", 0.5, 0.1667, 0.5583], ["C", 0.6667, 0.5, 0.5583], ["C", 0.8333, 0.8333, 0.5583], ["C", 0.6667, 1.0, 0.5583], ["C", 0.8333, 0.3333, 0.5583], ["C", 0.0, 0.6667, 0.5583], ["C", 0.0, 0.1667, 0.5583], ["Si", 0.1667, 0.5, 0.5148], ["Si", 0.3333, 0.8333, 0.5148], ["Si", 0.1667, 1.0, 0.5148], ["Si", 0.3333, 0.3333, 0.5148], ["Si", 0.5, 0.6667, 0.5148], ["Si", 0.5, 0.1667, 0.5148], ["Si", 0.6667, 0.5, 0.5148], ["Si", 0.8333, 0.8333, 0.5148], ["Si", 0.6667, 1.0, 0.5148], ["Si", 0.8333, 0.3333, 0.5148], ["Si", 0.0, 0.6667, 0.5148], ["Si", 0.0, 0.1667, 0.5148], ["C", 0.1667, 0.6667, 0.5002], ["C", 0.3333, 0.0, 0.5002], ["C", 0.1667, 0.1667, 0.5002], ["C", 0.3333, 0.5, 0.5002], ["C", 0.5, 0.8333, 0.5002], ["C", 0.5, 0.3333, 0.5002], ["C", 0.6667, 0.6667, 0.5002], ["C", 0.8333, 0.0, 0.5002], ["C", 0.6667, 0.1667, 0.5002], ["C", 0.8333, 0.5, 0.5002], ["C", 0.0, 0.8333, 0.5002], ["C", 0.0, 0.3333, 0.5002], ["Si", 0.1667, 0.6667, 0.4568], ["Si", 0.3333, 0.0, 0.4568], ["Si", 0.1667, 0.1667, 0.4568], ["Si", 0.3333, 0.5, 0.4568], ["Si", 0.5, 0.8333, 0.4568], ["Si", 0.5, 0.3333, 0.4568], ["Si", 0.6667, 0.6667, 0.4568], ["Si", 0.8333, 0.0, 0.4568], ["Si", 0.6667, 0.1667, 0.4568], ["Si", 0.8333, 0.5, 0.4568], ["Si", 0.0, 0.8333, 0.4568], ["Si", 0.0, 0.3333, 0.4568], ["C", 1.0, 0.5, 0.4425], ["C", 0.1667, 0.8333, 0.4425], ["C", 0.0, 0.0, 0.4425], ["C", 0.1667, 0.3333, 0.4425], ["C", 0.3333, 0.6667, 0.4425], ["C", 0.3333, 0.1667, 0.4425], ["C", 0.5, 0.5, 0.4425], ["C", 0.6667, 0.8333, 0.4425], ["C", 0.5, 1.0, 0.4425], ["C", 0.6667, 0.3333, 0.4425], ["C", 0.8333, 0.6667, 0.4425], ["C", 0.8333, 0.1667, 0.4425], ["Si", 1.0, 0.5, 0.3989], ["Si", 0.1667, 0.8333, 0.3989], ["Si", 0.0, 0.0, 0.3989], ["Si", 0.1667, 0.3333, 0.3989], ["Si", 0.3333, 0.6667, 0.3989], ["Si", 0.3333, 0.1667, 0.3989], ["Si", 0.5, 0.5, 0.3989], ["Si", 0.6667, 0.8333, 0.3989], ["Si", 0.5, 1.0, 0.3989], ["Si", 0.6667, 0.3333, 0.3989], ["Si", 0.8333, 0.6667, 0.3989], ["Si", 0.8333, 0.1667, 0.3989], ["C", 0.1667, 0.6667, 0.3844], ["C", 0.3333, 0.0, 0.3844], ["C", 0.1667, 0.1667, 0.3844], ["C", 0.3333, 0.5, 0.3844], ["C", 0.5, 0.8333, 0.3844], ["C", 0.5, 0.3333, 0.3844], ["C", 0.6667, 0.6667, 0.3844], ["C", 0.8333, 0.0, 0.3844], ["C", 0.6667, 0.1667, 0.3844], ["C", 0.8333, 0.5, 0.3844], ["C", 0.0, 0.8333, 0.3844], ["C", 0.0, 0.3333, 0.3844], ["H", 0.1667, 0.6667, 0.3597], ["H", 0.3333, 0.0, 0.3597], ["H", 0.1667, 0.1667, 0.3597], ["H", 0.3333, 0.5, 0.3597], ["H", 0.5, 0.8333, 0.3597], ["H", 0.5, 0.3333, 0.3597], ["H", 0.6667, 0.6667, 0.3597], ["H", 0.8333, 0.0, 0.3597], ["H", 0.6667, 0.1667, 0.3597], ["H", 0.8333, 0.5, 0.3597], ["H", 0.0, 0.8333, 0.3597], ["H", 0.0, 0.3333, 0.3597], ["Si", 0.9982, 0.4993, 0.999], ["Si", 0.1675, 0.839, 0.0001], ["Si", 0.0001, 0.0044, 0.9996], ["Si", 0.168, 0.3363, 0.0014], ["Si", 0.3298, 0.6686, 0.9988], ["Si", 0.3336, 0.1695, 0.9983], ["Si", 0.4993, 0.5043, 0.0001], ["Si", 0.6677, 0.837, 0.001], ["Si", 0.5002, 0.9985, 0.999], ["Si", 0.6633, 0.3385, 0.9998], ["Si", 0.8316, 0.6736, 0.9986], ["Si", 0.8328, 0.171, 0.0014], ["C", 0.1638, 0.6678, 0.0137], ["C", 0.3366, 0.0049, 0.0137], ["C", 0.1679, 0.1684, 0.0141], ["C", 0.3326, 0.5046, 0.0142], ["C", 0.4979, 0.8327, 0.0142], ["C", 0.497, 0.3354, 0.0141], ["C", 0.6662, 0.6697, 0.0148], ["C", 0.8347, 0.0043, 0.0151], ["C", 0.664, 0.1694, 0.0141], ["C", 0.8334, 0.5046, 0.013], ["C", 0.9995, 0.8374, 0.0138], ["C", 0.0004, 0.3359, 0.0149], ["Si", 0.166, 0.6665, 0.0575], ["Si", 0.3344, 0.0014, 0.0575], ["Si", 0.167, 0.1665, 0.0578], ["Si", 0.3335, 0.5015, 0.0579], ["Si", 0.4992, 0.8328, 0.0578], ["Si", 0.4992, 0.3331, 0.0577], ["Si", 0.6667, 0.6671, 0.058], ["Si", 0.8339, 0.0007, 0.0582], ["Si", 0.6655, 0.1669, 0.0578], ["Si", 0.8336, 0.5012, 0.0573], ["Si", 0.9996, 0.8338, 0.0576], ["Si", 0.0, 0.3339, 0.0582], ["C", 0.1667, 0.5, 0.0723], ["C", 0.3333, 0.8333, 0.0723], ["C", 0.1667, 1.0, 0.0723], ["C", 0.3333, 0.3333, 0.0723], ["C", 0.5, 0.6667, 0.0723], ["C", 0.5, 0.1667, 0.0723], ["C", 0.6667, 0.5, 0.0723], ["C", 0.8333, 0.8333, 0.0723], ["C", 0.6667, 1.0, 0.0723], ["C", 0.8333, 0.3333, 0.0723], ["C", 0.0, 0.6667, 0.0723], ["C", 0.0, 0.1667, 0.0723], ["Si", 0.1667, 0.5, 0.1159], ["Si", 0.3333, 0.8333, 0.1159], ["Si", 0.1667, 1.0, 0.1159], ["Si", 0.3333, 0.3333, 0.1159], ["Si", 0.5, 0.6667, 0.1159], ["Si", 0.5, 0.1667, 0.1159], ["Si", 0.6667, 0.5, 0.1159], ["Si", 0.8333, 0.8333, 0.1159], ["Si", 0.6667, 1.0, 0.1159], ["Si", 0.8333, 0.3333, 0.1159], ["Si", 0.0, 0.6667, 0.1159], ["Si", 0.0, 0.1667, 0.1159], ["C", 0.1667, 0.6667, 0.1304], ["C", 0.3333, 0.0, 0.1304], ["C", 0.1667, 0.1667, 0.1304], ["C", 0.3333, 0.5, 0.1304], ["C", 0.5, 0.8333, 0.1304], ["C", 0.5, 0.3333, 0.1304], ["C", 0.6667, 0.6667, 0.1304], ["C", 0.8333, 0.0, 0.1304], ["C", 0.6667, 0.1667, 0.1304], ["C", 0.8333, 0.5, 0.1304], ["C", 0.0, 0.8333, 0.1304], ["C", 0.0, 0.3333, 0.1304], ["Si", 0.1667, 0.6667, 0.1738], ["Si", 0.3333, 0.0, 0.1738], ["Si", 0.1667, 0.1667, 0.1738], ["Si", 0.3333, 0.5, 0.1738], ["Si", 0.5, 0.8333, 0.1738], ["Si", 0.5, 0.3333, 0.1738], ["Si", 0.6667, 0.6667, 0.1738], ["Si", 0.8333, 0.0, 0.1738], ["Si", 0.6667, 0.1667, 0.1738], ["Si", 0.8333, 0.5, 0.1738], ["Si", 0.0, 0.8333, 0.1738], ["Si", 0.0, 0.3333, 0.1738], ["C", 1.0, 0.5, 0.1882], ["C", 0.1667, 0.8333, 0.1882], ["C", 0.0, 0.0, 0.1882], ["C", 0.1667, 0.3333, 0.1882], ["C", 0.3333, 0.6667, 0.1882], ["C", 0.3333, 0.1667, 0.1882], ["C", 0.5, 0.5, 0.1882], ["C", 0.6667, 0.8333, 0.1882], ["C", 0.5, 1.0, 0.1882], ["C", 0.6667, 0.3333, 0.1882], ["C", 0.8333, 0.6667, 0.1882], ["C", 0.8333, 0.1667, 0.1882], ["Si", 1.0, 0.5, 0.2318], ["Si", 0.1667, 0.8333, 0.2318], ["Si", 0.0, 0.0, 0.2318], ["Si", 0.1667, 0.3333, 0.2318], ["Si", 0.3333, 0.6667, 0.2318], ["Si", 0.3333, 0.1667, 0.2318], ["Si", 0.5, 0.5, 0.2318], ["Si", 0.6667, 0.8333, 0.2318], ["Si", 0.5, 1.0, 0.2318], ["Si", 0.6667, 0.3333, 0.2318], ["Si", 0.8333, 0.6667, 0.2318], ["Si", 0.8333, 0.1667, 0.2318], ["C", 0.1667, 0.6667, 0.2463], ["C", 0.3333, 0.0, 0.2463], ["C", 0.1667, 0.1667, 0.2463], ["C", 0.3333, 0.5, 0.2463], ["C", 0.5, 0.8333, 0.2463], ["C", 0.5, 0.3333, 0.2463], ["C", 0.6667, 0.6667, 0.2463], ["C", 0.8333, 0.0, 0.2463], ["C", 0.6667, 0.1667, 0.2463], ["C", 0.8333, 0.5, 0.2463], ["C", 0.0, 0.8333, 0.2463], ["C", 0.0, 0.3333, 0.2463], ["H", 0.1667, 0.6667, 0.2709], ["H", 0.3333, 0.0, 0.2709], ["H", 0.1667, 0.1667, 0.2709], ["H", 0.3333, 0.5, 0.2709], ["H", 0.5, 0.8333, 0.2709], ["H", 0.5, 0.3333, 0.2709], ["H", 0.6667, 0.6667, 0.2709], ["H", 0.8333, 0.0, 0.2709], ["H", 0.6667, 0.1667, 0.2709], ["H", 0.8333, 0.5, 0.2709], ["H", 0.0, 0.8333, 0.2709], ["H", 0.0, 0.3333, 0.2709], ["O", 0.3204, 0.1703, 0.9595], ["O", 0.1412, 0.6819, 0.9158], ["O", 0.9584, 0.8152, 0.9066], ["Al", 0.6252, 0.4479, 0.7506], ["Zr", 0.9976, 0.6834, 0.7026], ["Zr", 0.3104, 0.2941, 0.7013], ["O", 0.101, 0.1734, 0.72], ["O", 0.0298, 0.6308, 0.863], ["Al", 0.9852, 0.6285, 0.8232], ["Al", 0.3298, 0.7486, 0.7408], ["Zr", 0.5557, 0.0933, 0.8747], ["O", 0.6792, 0.0216, 0.7113], ["O", 0.3108, 0.6689, 0.9602], ["O", 0.1208, 0.2792, 0.9111], ["O", 0.5076, 0.477, 0.6676], ["O", 0.7637, 0.1245, 0.8576], ["O", 0.2954, 0.5947, 0.8934], ["O", 0.0122, 0.5076, 0.6693], ["O", 0.9624, 0.0308, 0.8658], ["Zr", 0.4653, 0.0823, 0.7585], ["Al", 0.0699, 0.9644, 0.8829], ["O", 0.6824, 0.1173, 0.7751], ["O", 0.1449, 0.6285, 0.7235], ["Al", 0.3239, 0.7383, 0.8025], ["Al", 0.2924, 0.8138, 0.9405], ["Al", 0.6585, 0.4785, 0.6894], ["O", 0.9071, 0.2832, 0.7153], ["O", 0.6857, 0.8594, 0.9636], ["O", 0.6152, 0.2424, 0.8365], ["O", 0.8193, 0.1721, 0.9637], ["O", 0.8012, 0.5076, 0.9105], ["O", 0.0474, 0.0411, 0.7924], ["Zr", 0.9955, 0.2358, 0.8714], ["Zr", 0.1573, 0.4788, 0.9276], ["Al", 0.2526, 0.9687, 0.8219], ["O", 0.82, 0.1674, 0.6655], ["O", 0.17, 0.7562, 0.8114], ["O", 0.3067, 0.1168, 0.7251], ["Zr", 0.664, 0.9241, 0.7576], ["O", 0.5666, 0.1819, 0.7167], ["Al", 0.9723, 0.6564, 0.9003], ["O", 0.003, 0.0124, 0.961], ["O", 0.1853, 0.8555, 0.9634], ["O", 0.1416, 0.8209, 0.6697], ["O", 0.0274, 0.826, 0.7322], ["O", 0.686, 0.7197, 0.912], ["O", 0.1509, 0.9088, 0.8564], ["Zr", 0.8022, 0.3341, 0.9318], ["O", 0.304, 0.6163, 0.7723], ["O", 0.4561, 0.4501, 0.8976], ["O", 0.6845, 0.1362, 0.915], ["Zr", 0.6727, 0.6633, 0.8105], ["O", 0.6681, 0.8521, 0.6684], ["O", 0.6218, 0.7047, 0.8529], ["O", 0.3185, 0.1658, 0.826], ["O", 0.3439, 0.1579, 0.6679], ["O", 0.3508, 0.9402, 0.9086], ["Zr", 0.4039, 0.5278, 0.8628], ["O", 0.9922, 0.4732, 0.9609], ["Al", 0.8389, 0.8435, 0.9371], ["O", 0.8987, 0.4499, 0.8087], ["O", 0.8218, 0.6918, 0.9613], ["O", 0.9675, 0.383, 0.9006], ["Zr", 0.263, 0.7633, 0.8695], ["Zr", 0.6168, 0.5189, 0.9262], ["Al", 0.5008, 0.2968, 0.8183], ["O", 0.8153, 0.9879, 0.9176], ["O", 0.2942, 0.4633, 0.7217], ["O", 0.3977, 0.9528, 0.8416], ["Zr", 0.1689, 0.2311, 0.8116], ["Zr", 0.7912, 0.2433, 0.8135], ["O", 0.5029, 0.9761, 0.9609], ["O", 0.1699, 0.3371, 0.6686], ["O", 0.2782, 0.3373, 0.7761], ["O", 0.4317, 0.8787, 0.7747], ["Al", 0.3566, 0.1055, 0.922], ["O", 0.1718, 0.3327, 0.9637], ["O", 0.5059, 0.46, 0.8269], ["O", 0.8185, 0.6383, 0.6695], ["O", 0.6821, 0.3353, 0.6691], ["O", 0.8616, 0.6848, 0.8133], ["O", 0.5116, 0.3975, 0.7185], ["O", 0.5692, 0.567, 0.7672], ["O", 0.4924, 0.9979, 0.6677], ["Al", 0.6882, 0.0113, 0.9426], ["O", 0.2716, 0.006, 0.7795], ["O", 0.4996, 0.7637, 0.7279], ["O", 0.9813, 0.246, 0.8216], ["O", 0.9842, 0.0009, 0.6678], ["Al", 0.378, 0.5093, 0.7591], ["O", 0.364, 0.6986, 0.6699], ["Zr", 0.1062, 0.0191, 0.751], ["Al", 0.3959, 0.0569, 0.6956], ["Al", 0.149, 0.175, 0.9404], ["O", 0.5601, 0.3018, 0.7781], ["O", 0.7789, 0.524, 0.7236], ["Al", 0.7236, 0.2056, 0.6968], ["O", 0.2083, 0.3472, 0.8527], ["O", 0.3433, 0.6703, 0.8375], ["O", 0.8565, 0.9542, 0.7398], ["O", 0.1913, 0.0867, 0.91], ["O", 0.6621, 0.3516, 0.962], ["O", 0.5084, 0.2237, 0.9009], ["O", 0.4997, 0.5063, 0.9631], ["Al", 0.5236, 0.8532, 0.6904], ["Zr", 0.8939, 0.0647, 0.7004], ["O", 0.368, 0.9116, 0.7205], ["Zr", 0.7178, 0.8907, 0.8773], ["Zr", 0.1045, 0.439, 0.7032], ["O", 0.5354, 0.8857, 0.8833], ["O", 0.6781, 0.8431, 0.7966]]}, "structure_after_r2scan": {"lattice_angstrom": [[9.228, 5.328, 0.0], [-9.228, 5.328, 0.0], [0.0, 0.0, 43.455]], "sites_fractional": [["Si", 0.0033, 0.5001, 0.6311], ["Si", 0.1618, 0.8284, 0.6321], ["Si", 0.9976, 0.9976, 0.6306], ["Si", 0.168, 0.3327, 0.6304], ["Si", 0.3402, 0.6718, 0.6328], ["Si", 0.336, 0.1628, 0.6297], ["Si", 0.501, 0.4961, 0.6307], ["Si", 0.6685, 0.835, 0.6311], ["Si", 0.4984, 0.9971, 0.6295], ["Si", 0.6702, 0.331, 0.6305], ["Si", 0.831, 0.6621, 0.6313], ["Si", 0.8311, 0.1641, 0.6286], ["C", 0.1695, 0.6663, 0.6173], ["C", 0.3301, 0.9946, 0.6164], ["C", 0.1685, 0.1653, 0.617], ["C", 0.3351, 0.5007, 0.6175], ["C", 0.5025, 0.8339, 0.6157], ["C", 0.5023, 0.3304, 0.6159], ["C", 0.6668, 0.6658, 0.6171], ["C", 0.8339, 0.9993, 0.6153], ["C", 0.6648, 0.1647, 0.6155], ["C", 0.8356, 0.4986, 0.6165], ["C", 0.9973, 0.8301, 0.617], ["C", 0.001, 0.3326, 0.6165], ["Si", 0.1675, 0.6668, 0.5734], ["Si", 0.3322, 0.9984, 0.5728], ["Si", 0.167, 0.1665, 0.573], ["Si", 0.3338, 0.5006, 0.5733], ["Si", 0.5003, 0.8332, 0.5727], ["Si", 0.5006, 0.3327, 0.5726], ["Si", 0.6668, 0.6668, 0.5732], ["Si", 0.8331, 0.9994, 0.5724], ["Si", 0.6659, 0.1663, 0.5723], ["Si", 0.8339, 0.4999, 0.5729], ["Si", 0.9991, 0.8323, 0.5732], ["Si", 0.0005, 0.3336, 0.5728], ["C", 0.1667, 0.5, 0.5583], ["C", 0.3333, 0.8333, 0.5583], ["C", 0.1667, 1.0, 0.5583], ["C", 0.3333, 0.3333, 0.5583], ["C", 0.5, 0.6667, 0.5583], ["C", 0.5, 0.1667, 0.5583], ["C", 0.6667, 0.5, 0.5583], ["C", 0.8333, 0.8333, 0.5583], ["C", 0.6667, 1.0, 0.5583], ["C", 0.8333, 0.3333, 0.5583], ["C", 0.0, 0.6667, 0.5583], ["C", 0.0, 0.1667, 0.5583], ["Si", 0.1667, 0.5, 0.5148], ["Si", 0.3333, 0.8333, 0.5148], ["Si", 0.1667, 1.0, 0.5148], ["Si", 0.3333, 0.3333, 0.5148], ["Si", 0.5, 0.6667, 0.5148], ["Si", 0.5, 0.1667, 0.5148], ["Si", 0.6667, 0.5, 0.5148], ["Si", 0.8333, 0.8333, 0.5148], ["Si", 0.6667, 1.0, 0.5148], ["Si", 0.8333, 0.3333, 0.5148], ["Si", 0.0, 0.6667, 0.5148], ["Si", 0.0, 0.1667, 0.5148], ["C", 0.1667, 0.6667, 0.5002], ["C", 0.3333, 0.0, 0.5002], ["C", 0.1667, 0.1667, 0.5002], ["C", 0.3333, 0.5, 0.5002], ["C", 0.5, 0.8333, 0.5002], ["C", 0.5, 0.3333, 0.5002], ["C", 0.6667, 0.6667, 0.5002], ["C", 0.8333, 0.0, 0.5002], ["C", 0.6667, 0.1667, 0.5002], ["C", 0.8333, 0.5, 0.5002], ["C", 0.0, 0.8333, 0.5002], ["C", 0.0, 0.3333, 0.5002], ["Si", 0.1667, 0.6667, 0.4568], ["Si", 0.3333, 0.0, 0.4568], ["Si", 0.1667, 0.1667, 0.4568], ["Si", 0.3333, 0.5, 0.4568], ["Si", 0.5, 0.8333, 0.4568], ["Si", 0.5, 0.3333, 0.4568], ["Si", 0.6667, 0.6667, 0.4568], ["Si", 0.8333, 0.0, 0.4568], ["Si", 0.6667, 0.1667, 0.4568], ["Si", 0.8333, 0.5, 0.4568], ["Si", 0.0, 0.8333, 0.4568], ["Si", 0.0, 0.3333, 0.4568], ["C", 1.0, 0.5, 0.4425], ["C", 0.1667, 0.8333, 0.4425], ["C", 0.0, 0.0, 0.4425], ["C", 0.1667, 0.3333, 0.4425], ["C", 0.3333, 0.6667, 0.4425], ["C", 0.3333, 0.1667, 0.4425], ["C", 0.5, 0.5, 0.4425], ["C", 0.6667, 0.8333, 0.4425], ["C", 0.5, 1.0, 0.4425], ["C", 0.6667, 0.3333, 0.4425], ["C", 0.8333, 0.6667, 0.4425], ["C", 0.8333, 0.1667, 0.4425], ["Si", 1.0, 0.5, 0.3989], ["Si", 0.1667, 0.8333, 0.3989], ["Si", 0.0, 0.0, 0.3989], ["Si", 0.1667, 0.3333, 0.3989], ["Si", 0.3333, 0.6667, 0.3989], ["Si", 0.3333, 0.1667, 0.3989], ["Si", 0.5, 0.5, 0.3989], ["Si", 0.6667, 0.8333, 0.3989], ["Si", 0.5, 1.0, 0.3989], ["Si", 0.6667, 0.3333, 0.3989], ["Si", 0.8333, 0.6667, 0.3989], ["Si", 0.8333, 0.1667, 0.3989], ["C", 0.1667, 0.6667, 0.3844], ["C", 0.3333, 0.0, 0.3844], ["C", 0.1667, 0.1667, 0.3844], ["C", 0.3333, 0.5, 0.3844], ["C", 0.5, 0.8333, 0.3844], ["C", 0.5, 0.3333, 0.3844], ["C", 0.6667, 0.6667, 0.3844], ["C", 0.8333, 0.0, 0.3844], ["C", 0.6667, 0.1667, 0.3844], ["C", 0.8333, 0.5, 0.3844], ["C", 0.0, 0.8333, 0.3844], ["C", 0.0, 0.3333, 0.3844], ["H", 0.1667, 0.6667, 0.3597], ["H", 0.3333, 0.0, 0.3597], ["H", 0.1667, 0.1667, 0.3597], ["H", 0.3333, 0.5, 0.3597], ["H", 0.5, 0.8333, 0.3597], ["H", 0.5, 0.3333, 0.3597], ["H", 0.6667, 0.6667, 0.3597], ["H", 0.8333, 0.0, 0.3597], ["H", 0.6667, 0.1667, 0.3597], ["H", 0.8333, 0.5, 0.3597], ["H", 0.0, 0.8333, 0.3597], ["H", 0.0, 0.3333, 0.3597], ["Si", 0.9977, 0.4972, 0.999], ["Si", 0.1672, 0.837, 0.0001], ["Si", 0.9998, 0.0024, 0.9998], ["Si", 0.1677, 0.3343, 0.0015], ["Si", 0.3294, 0.6665, 0.999], ["Si", 0.3334, 0.1678, 0.9987], ["Si", 0.4994, 0.5029, 0.0003], ["Si", 0.6673, 0.8351, 0.001], ["Si", 0.4997, 0.9965, 0.9991], ["Si", 0.6633, 0.3368, 0.9999], ["Si", 0.8315, 0.6719, 0.9988], ["Si", 0.8322, 0.1689, 0.0015], ["C", 0.1634, 0.6662, 0.0137], ["C", 0.336, 0.0031, 0.0138], ["C", 0.1674, 0.1668, 0.0142], ["C", 0.3325, 0.5028, 0.0143], ["C", 0.4977, 0.831, 0.0142], ["C", 0.4971, 0.3341, 0.0141], ["C", 0.666, 0.6684, 0.0149], ["C", 0.8343, 0.0026, 0.015], ["C", 0.6637, 0.168, 0.014], ["C", 0.8332, 0.5031, 0.013], ["C", 0.9996, 0.8358, 0.0138], ["C", 0.0001, 0.3341, 0.0149], ["Si", 0.1657, 0.6661, 0.0575], ["Si", 0.3345, 0.0012, 0.0575], ["Si", 0.1668, 0.1662, 0.0578], ["Si", 0.3334, 0.5012, 0.0578], ["Si", 0.4991, 0.8323, 0.0578], ["Si", 0.4992, 0.3329, 0.0577], ["Si", 0.6665, 0.6669, 0.058], ["Si", 0.8339, 0.0004, 0.0581], ["Si", 0.6653, 0.1666, 0.0577], ["Si", 0.8337, 0.501, 0.0572], ["Si", 0.9997, 0.8335, 0.0575], ["Si", 1.0, 0.3335, 0.0581], ["C", 0.1667, 0.5, 0.0723], ["C", 0.3333, 0.8333, 0.0723], ["C", 0.1667, 1.0, 0.0723], ["C", 0.3333, 0.3333, 0.0723], ["C", 0.5, 0.6667, 0.0723], ["C", 0.5, 0.1667, 0.0723], ["C", 0.6667, 0.5, 0.0723], ["C", 0.8333, 0.8333, 0.0723], ["C", 0.6667, 1.0, 0.0723], ["C", 0.8333, 0.3333, 0.0723], ["C", 0.0, 0.6667, 0.0723], ["C", 0.0, 0.1667, 0.0723], ["Si", 0.1667, 0.5, 0.1159], ["Si", 0.3333, 0.8333, 0.1159], ["Si", 0.1667, 1.0, 0.1159], ["Si", 0.3333, 0.3333, 0.1159], ["Si", 0.5, 0.6667, 0.1159], ["Si", 0.5, 0.1667, 0.1159], ["Si", 0.6667, 0.5, 0.1159], ["Si", 0.8333, 0.8333, 0.1159], ["Si", 0.6667, 1.0, 0.1159], ["Si", 0.8333, 0.3333, 0.1159], ["Si", 0.0, 0.6667, 0.1159], ["Si", 0.0, 0.1667, 0.1159], ["C", 0.1667, 0.6667, 0.1304], ["C", 0.3333, 0.0, 0.1304], ["C", 0.1667, 0.1667, 0.1304], ["C", 0.3333, 0.5, 0.1304], ["C", 0.5, 0.8333, 0.1304], ["C", 0.5, 0.3333, 0.1304], ["C", 0.6667, 0.6667, 0.1304], ["C", 0.8333, 0.0, 0.1304], ["C", 0.6667, 0.1667, 0.1304], ["C", 0.8333, 0.5, 0.1304], ["C", 0.0, 0.8333, 0.1304], ["C", 0.0, 0.3333, 0.1304], ["Si", 0.1667, 0.6667, 0.1738], ["Si", 0.3333, 0.0, 0.1738], ["Si", 0.1667, 0.1667, 0.1738], ["Si", 0.3333, 0.5, 0.1738], ["Si", 0.5, 0.8333, 0.1738], ["Si", 0.5, 0.3333, 0.1738], ["Si", 0.6667, 0.6667, 0.1738], ["Si", 0.8333, 0.0, 0.1738], ["Si", 0.6667, 0.1667, 0.1738], ["Si", 0.8333, 0.5, 0.1738], ["Si", 0.0, 0.8333, 0.1738], ["Si", 0.0, 0.3333, 0.1738], ["C", 1.0, 0.5, 0.1882], ["C", 0.1667, 0.8333, 0.1882], ["C", 0.0, 0.0, 0.1882], ["C", 0.1667, 0.3333, 0.1882], ["C", 0.3333, 0.6667, 0.1882], ["C", 0.3333, 0.1667, 0.1882], ["C", 0.5, 0.5, 0.1882], ["C", 0.6667, 0.8333, 0.1882], ["C", 0.5, 1.0, 0.1882], ["C", 0.6667, 0.3333, 0.1882], ["C", 0.8333, 0.6667, 0.1882], ["C", 0.8333, 0.1667, 0.1882], ["Si", 1.0, 0.5, 0.2318], ["Si", 0.1667, 0.8333, 0.2318], ["Si", 0.0, 0.0, 0.2318], ["Si", 0.1667, 0.3333, 0.2318], ["Si", 0.3333, 0.6667, 0.2318], ["Si", 0.3333, 0.1667, 0.2318], ["Si", 0.5, 0.5, 0.2318], ["Si", 0.6667, 0.8333, 0.2318], ["Si", 0.5, 1.0, 0.2318], ["Si", 0.6667, 0.3333, 0.2318], ["Si", 0.8333, 0.6667, 0.2318], ["Si", 0.8333, 0.1667, 0.2318], ["C", 0.1667, 0.6667, 0.2463], ["C", 0.3333, 0.0, 0.2463], ["C", 0.1667, 0.1667, 0.2463], ["C", 0.3333, 0.5, 0.2463], ["C", 0.5, 0.8333, 0.2463], ["C", 0.5, 0.3333, 0.2463], ["C", 0.6667, 0.6667, 0.2463], ["C", 0.8333, 0.0, 0.2463], ["C", 0.6667, 0.1667, 0.2463], ["C", 0.8333, 0.5, 0.2463], ["C", 0.0, 0.8333, 0.2463], ["C", 0.0, 0.3333, 0.2463], ["H", 0.1667, 0.6667, 0.2709], ["H", 0.3333, 0.0, 0.2709], ["H", 0.1667, 0.1667, 0.2709], ["H", 0.3333, 0.5, 0.2709], ["H", 0.5, 0.8333, 0.2709], ["H", 0.5, 0.3333, 0.2709], ["H", 0.6667, 0.6667, 0.2709], ["H", 0.8333, 0.0, 0.2709], ["H", 0.6667, 0.1667, 0.2709], ["H", 0.8333, 0.5, 0.2709], ["H", 0.0, 0.8333, 0.2709], ["H", 0.0, 0.3333, 0.2709], ["O", 0.3203, 0.1673, 0.9598], ["O", 0.1433, 0.6784, 0.9157], ["O", 0.9627, 0.8123, 0.9072], ["Al", 0.6225, 0.4391, 0.7504], ["Zr", 0.9978, 0.6794, 0.702], ["Zr", 0.3073, 0.2861, 0.7012], ["O", 0.0968, 0.1651, 0.7199], ["O", 0.0283, 0.622, 0.8633], ["Al", 0.9833, 0.6179, 0.8235], ["Al", 0.3284, 0.7406, 0.7406], ["Zr", 0.5548, 0.0852, 0.875], ["O", 0.6773, 0.0158, 0.7118], ["O", 0.3104, 0.6654, 0.9603], ["O", 0.1202, 0.2733, 0.9115], ["O", 0.5081, 0.4764, 0.6679], ["O", 0.7616, 0.116, 0.858], ["O", 0.2945, 0.5869, 0.8937], ["O", 0.0113, 0.5045, 0.6695], ["O", 0.9645, 0.0247, 0.8662], ["Zr", 0.4641, 0.0735, 0.7584], ["Al", 0.0733, 0.9601, 0.8831], ["O", 0.6787, 0.1052, 0.7755], ["O", 0.1443, 0.6227, 0.7235], ["Al", 0.322, 0.7277, 0.8024], ["Al", 0.2934, 0.811, 0.9407], ["Al", 0.6568, 0.4752, 0.6894], ["O", 0.9049, 0.2794, 0.7156], ["O", 0.6862, 0.8564, 0.9636], ["O", 0.6125, 0.2323, 0.8364], ["O", 0.8181, 0.1685, 0.9638], ["O", 0.8038, 0.5055, 0.9111], ["O", 0.0441, 0.03, 0.7927], ["Zr", 0.9938, 0.2279, 0.8721], ["Zr", 0.1568, 0.4734, 0.9281], ["Al", 0.2522, 0.9605, 0.8221], ["O", 0.818, 0.1621, 0.6659], ["O", 0.1689, 0.746, 0.812], ["O", 0.3039, 0.1096, 0.725], ["Zr", 0.6614, 0.9132, 0.7574], ["O", 0.5646, 0.1756, 0.7168], ["Al", 0.974, 0.6525, 0.9005], ["O", 0.0036, 0.0094, 0.9611], ["O", 0.185, 0.8514, 0.9633], ["O", 0.1436, 0.8201, 0.6699], ["O", 0.0289, 0.8189, 0.7326], ["O", 0.6902, 0.7174, 0.9117], ["O", 0.1503, 0.8999, 0.8567], ["Zr", 0.8004, 0.3284, 0.9318], ["O", 0.3019, 0.6063, 0.7722], ["O", 0.4584, 0.446, 0.8983], ["O", 0.684, 0.1295, 0.9151], ["Zr", 0.6701, 0.6534, 0.8108], ["O", 0.669, 0.8499, 0.6686], ["O", 0.6206, 0.6964, 0.853], ["O", 0.3166, 0.1565, 0.8266], ["O", 0.3443, 0.1545, 0.668], ["O", 0.3526, 0.9372, 0.9086], ["Zr", 0.4028, 0.5194, 0.8633], ["O", 0.9909, 0.4697, 0.9609], ["Al", 0.8427, 0.8417, 0.9372], ["O", 0.898, 0.4398, 0.809], ["O", 0.8219, 0.6896, 0.9615], ["O", 0.9663, 0.3761, 0.9011], ["Zr", 0.2623, 0.7551, 0.8692], ["Zr", 0.62, 0.5173, 0.927], ["Al", 0.4982, 0.2875, 0.8183], ["O", 0.8174, 0.9848, 0.9175], ["O", 0.2893, 0.4528, 0.7221], ["O", 0.3968, 0.944, 0.8418], ["Zr", 0.1643, 0.2193, 0.8124], ["Zr", 0.7887, 0.2329, 0.8136], ["O", 0.5021, 0.973, 0.9611], ["O", 0.1687, 0.3331, 0.6688], ["O", 0.2728, 0.3244, 0.7766], ["O", 0.4285, 0.8686, 0.7747], ["Al", 0.3595, 0.103, 0.9224], ["O", 0.1727, 0.3295, 0.9638], ["O", 0.5032, 0.4501, 0.8273], ["O", 0.8184, 0.637, 0.6696], ["O", 0.6809, 0.3325, 0.6692], ["O", 0.8577, 0.6722, 0.8141], ["O", 0.5084, 0.3897, 0.7185], ["O", 0.5633, 0.5552, 0.7676], ["O", 0.4925, 0.9942, 0.6679], ["Al", 0.6893, 0.0071, 0.9427], ["O", 0.2716, 0.9989, 0.7798], ["O", 0.4978, 0.7562, 0.7274], ["O", 0.9784, 0.2354, 0.8223], ["O", 0.9854, 0.9978, 0.6678], ["Al", 0.372, 0.4959, 0.7595], ["O", 0.3638, 0.6952, 0.6699], ["Zr", 0.1037, 0.0122, 0.751], ["Al", 0.3938, 0.0506, 0.6955], ["Al", 0.1516, 0.1716, 0.9406], ["O", 0.5575, 0.2929, 0.778], ["O", 0.7762, 0.519, 0.7235], ["Al", 0.7218, 0.2003, 0.6971], ["O", 0.2067, 0.3381, 0.8534], ["O", 0.3426, 0.6616, 0.8375], ["O", 0.8536, 0.945, 0.7393], ["O", 0.1949, 0.0843, 0.9099], ["O", 0.6619, 0.3482, 0.962], ["O", 0.5125, 0.2197, 0.9013], ["O", 0.5011, 0.5056, 0.9632], ["Al", 0.522, 0.8481, 0.6902], ["Zr", 0.8899, 0.056, 0.6999], ["O", 0.3675, 0.9055, 0.7206], ["Zr", 0.7174, 0.8833, 0.8774], ["Zr", 0.1018, 0.4327, 0.7032], ["O", 0.5351, 0.8774, 0.8834], ["O", 0.6754, 0.8328, 0.7964]]}, "definitions": "The barrier for holes is the channel's valence edge less the insulator's, and that for electrons is the insulator's conduction edge less the channel's. By our own rule, the glass's valence edge passes over one filled level for every 20 anions, which in oxides usually puts it 0.2 to 0.7 eV under the highest, and with nitrogen can put it further. Its conduction edge passes over up to as many empty levels that are spread over fewer than ten atoms.", "run_times": ["r²SCAN and HSE06 on the channel's crystal (8 atoms): 8 s on 16 vCPUs (Intel Xeon).", "melt, quench and vibrations of the glass with PET-MAD, 6 runs (110 atoms): 1,083 to 4,447 s each on 4 vCPUs (AMD EPYC, Intel Xeon).", "r²SCAN relaxation of the glass in the DFT code, 6 runs (110 atoms): 102 to 348 s each on 16 vCPUs (AMD EPYC, Intel Xeon).", "levels of the glass in the DFT code, once with HSE06 and twice with dielectric-dependent PBE0, 6 runs (110 atoms): 188 to 1,112 s each on 16 vCPUs (AMD EPYC, Intel Xeon).", "melt and quench of the insulator on the channel with PET-MAD, 10 runs (279 atoms): 1,060 to 5,962 s each on 16 vCPUs (AMD EPYC, Intel Xeon).", "r²SCAN relaxation of the stack in the DFT code, 10 runs (375 atoms): 129 to 354 s each on 16 vCPUs (AMD EPYC, Intel Xeon)."]}